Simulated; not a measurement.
{"formula": "CuP3O9", "space_group": "P2_12_12_1", "property": "electric field gradients and quadrupole couplings", "method": {"name": "r²SCAN", "program": "dft", "known_error": "In our tests on 74 crystals, none a known magnet or with a U, 83 quadrupole couplings lay typically 10% from the measured ones, but small ones can be far off, and in four salts with nearly degenerate d orbitals Fe's Mössbauer splittings were mostly 1.6 to 3 times too large."}, "notes": ["The gradients are for atoms at rest. Vzz is the tensor's principal value of largest size. A coupling is the size of eQVzz/h, for the isotope's tabulated quadrupole moment Q (Stone, IAEA, INDC(NDS)-0833, 2021). A site's number counts its element's sites in the structure's order.", "The gradients are those of the magnetic state, whose order, uneven filling of the orbitals or slight distortion can give a site a gradient or an asymmetry that the structure's symmetry forbids. Where it makes a site's atoms differ, the largest is given. An NQR line leaves out the hyperfine field of that order, which would split it.", "The remaining notes are on the crystal's structure and ground state.", "r²SCAN can choose the wrong magnetic order, or give one to a crystal that really has none."], "caution": "Some of these results are doubtful; see the notes after them.", "structure": {"cell": {"a": 8.221, "b": 8.393, "c": 8.429}, "sites": [["Cu", "4a", 0.134, 0.143, 0.3527], ["P", "4a", 0.0307, 0.6811, 0.8137], ["P", "4a", 0.1757, 0.5117, 0.3086], ["P", "4a", 0.21, 0.1916, 0.9505], ["O", "4a", 0.0462, 0.2253, 0.8526], ["O", "4a", 0.0896, 0.3711, 0.3765], ["O", "4a", 0.106, 0.1266, 0.582], ["O", "4a", 0.102, 0.5965, 0.1695], ["O", "4a", 0.1331, 0.8161, 0.8725], ["O", "4a", 0.1429, 0.5355, 0.7602], ["O", "4a", 0.1602, 0.1556, 0.1156], ["O", "4a", 0.1792, 0.9149, 0.3584], ["O", "4a", 0.2094, 0.6348, 0.4487]], "relaxed_in": "r²SCAN", "starting_structure": "a calculated one from the Materials Project"}, "values": {"sites": {"Cu": {"Vzz_1e21_V_per_m2": 2.58, "asymmetry": 0.53, "Vzz_axis": "at 15° to its shortest bond (to O)", "isotope": "63Cu", "quadrupole_coupling_size_MHz": 13.7, "highest_NQR_line_MHz": 7.19}, "P1": {"Vzz_1e21_V_per_m2": -6.08, "asymmetry": 0.57}, "P2": {"Vzz_1e21_V_per_m2": -6.77, "asymmetry": 0.86}, "P3": {"Vzz_1e21_V_per_m2": -6.66, "asymmetry": 0.68}, "O1": {"Vzz_1e21_V_per_m2": 14.3, "asymmetry": 0.31, "isotope": "17O", "quadrupole_coupling_size_MHz": 8.82, "highest_NQR_line_MHz": 2.6}, "O2": {"Vzz_1e21_V_per_m2": 10.3, "asymmetry": 0.62, "isotope": "17O", "quadrupole_coupling_size_MHz": 6.35, "highest_NQR_line_MHz": 1.79}, "O3": {"Vzz_1e21_V_per_m2": 9.95, "asymmetry": 0.64, "isotope": "17O", "quadrupole_coupling_size_MHz": 6.16, "highest_NQR_line_MHz": 1.73}, "O4": {"Vzz_1e21_V_per_m2": 9.45, "asymmetry": 0.8, "isotope": "17O", "quadrupole_coupling_size_MHz": 5.85, "highest_NQR_line_MHz": 1.6}, "O5": {"Vzz_1e21_V_per_m2": 10.3, "asymmetry": 0.52, "isotope": "17O", "quadrupole_coupling_size_MHz": 6.38, "highest_NQR_line_MHz": 1.83}, "O6": {"Vzz_1e21_V_per_m2": 13.7, "asymmetry": 0.39, "isotope": "17O", "quadrupole_coupling_size_MHz": 8.49, "highest_NQR_line_MHz": 2.48}, "O7": {"Vzz_1e21_V_per_m2": 11.8, "asymmetry": 0.18, "isotope": "17O", "quadrupole_coupling_size_MHz": 7.31, "highest_NQR_line_MHz": 2.18}, "O8": {"Vzz_1e21_V_per_m2": 10.3, "asymmetry": 0.52, "isotope": "17O", "quadrupole_coupling_size_MHz": 6.4, "highest_NQR_line_MHz": 1.83}, "O9": {"Vzz_1e21_V_per_m2": 14.0, "asymmetry": 0.41, "isotope": "17O", "quadrupole_coupling_size_MHz": 8.66, "highest_NQR_line_MHz": 2.52}}}, "ground_state": {"method": "r²SCAN", "program": "dft", "energy_above_hull_meV_per_atom": 27, "magnetic_order": "ferromagnetic", "kind_of_order_is_decided_in_this_method": false}, "notes_on_the_results": {"notes": ["By Löwdin's projections, Cu's d orbitals hold 8.87 electrons, and dxy + dx²−y² − (dxz + dyz)/2 − dz² is +0.03, with z along the axis of Vzz. These counts move charge from anions to cations, so they compare only between sites with like neighbours, and to about 0.03 electron. A positive imbalance makes Vzz more positive, but uneven p orbitals, which aren't counted, often outweigh it.", "Where the asymmetry is near 1, Vzz's sign and axis say little.", "The remaining notes are on the crystal's structure and ground state.", "Learned potentials relaxed some other structures of this formula and put them higher, and DFT didn't calculate them, so one may still be lower.", "The magnetic order is undecided, since the lowest states are too close to rank with confidence.", "The gap depends on the order: in r²SCAN and on the same k-points, another state, with opposed spins and no net moment, has a gap that is 0.08 eV wider.", "Without a U, the gap in r²SCAN of a compound with moments on an open d shell can be several times too narrow."]}, "run_times": {"this_property": ["r²SCAN single point with electric field gradients (52 atoms, 96 k-points, spin-polarised): 3.5 min on 16 vCPUs (Intel Xeon).", "r²SCAN single point (52 atoms, 96 k-points, spin-polarised): 3.8 min on 16 vCPUs (Intel Xeon).", "Together these used 1.9 vCPU-hours."]}}